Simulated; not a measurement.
{"formula": "BiInSe2", "space_group": "R3m", "property": "Pockels effect", "method": {"name": "r²SCAN perturbation theory for χ⁽²⁾, the Raman tensors and the Born charges, and r²SCAN+rVV10 finite displacements for the vibrations at Γ, in a clamped cell at 0 K and at low optical frequency", "program": "The DFT code, with our own scripts for combining those by Veithen, Gonze and Ghosez's formula", "known_error": "The error of these figures isn't known, since our tests against measurement counted no such run."}, "notes": ["If spin–orbit coupling, which this response leaves out, makes the real gap narrower than r²SCAN's is without it, the electrons' response is probably larger, and if it closes or inverts the gap these values don't hold.", "Where a cation has a lone pair, as Pb, Bi and Sn can, r²SCAN can greatly overstate the polar distortion, as it did in PbTiO₃ and Sn₂P₂S₆.", "The remaining notes are on the crystal's structure and ground state.", "The ground state's two gaps alone don't show whether spin–orbit coupling has inverted the bands.", "Without spin–orbit coupling, the gap in r²SCAN+rVV10 of a compound of Pb, Bi or Po can be far wider than the real one, as it is in PbTe and Bi₂Te₃.", "With spin–orbit coupling a gap in r²SCAN+rVV10 is usually too narrow, unless the bands are inverted, so it needn't be nearer the real one than the gap without."], "caution": "Some of these results are doubtful; see the notes after them.", "values": {"largest_r_pm_per_V": null, "largest_n3r_pm_per_V": null, "largest_n3r_over_the_permittivity_along_the_field_pm_per_V": null}, "structure": {"cell": {"a": 4.157, "c": 23.44}, "sites": [["Bi", "3a", 0, 0, 0], ["In", "3a", 0, 0, 0.1759], ["Se", "3a", 0, 0, 0.4023], ["Se", "3a", 0, 0, 0.5879]], "relaxed_in": "r²SCAN+rVV10", "starting_structure": "a calculated one from the Alexandria database"}, "ground_state": {"method": "r²SCAN+rVV10", "program": "dft", "energy_above_hull_meV_per_atom": 115, "magnetic_order": "none"}, "notes_on_the_results": {"notes": ["This run failed a check, so its figures are only in these notes, as calculated, and aren't given as values. In r²SCAN+rVV10 the least direct gap is only 0.53 eV, under our limit of 0.7 eV, below which a response of third order depends strongly on the gap, and may not be converged.", "The electrons' response keeps r²SCAN's own gap, which is about 0.6 eV on its k-mesh, though a mesh can miss the band edges. The cell is clamped, as above its acoustic resonances, so the part that a piezoelectric strain adds is left out.", "r in pm/V, with its electrons' and its ions' parts in brackets, and x along a and z along c: r₃₃ = +14.4 (−2.37, +16.8), r₅₁ = +11.1 (+7.47, +3.66), r₁₃ = +8.58 (+8.35, +0.23), r₂₂ = +3.36 (+7.56, −4.20), and symmetry gives the rest.", "The largest coefficient for any polarisation of the light and direction of the field is 17.2 pm/V, for light polarised at θ = 42° from z and φ = −30° from x, and a field at θ = 47° from z and φ = −30° from x. The clamped permittivity along that field is 62.9.", "Of that coefficient, taken as positive, the electrons give +9.63 pm/V and the ions +7.61. The ions' largest parts come from the vibrations at 71 cm⁻¹ (+6.49 pm/V, with its kinetic energy 67% on In and 31% on Se), 130 cm⁻¹ (−1.34 pm/V, with 69% on Se and 28% on Bi) and 155 cm⁻¹ (+1.19 pm/V, with 67% on Se and 27% on Bi).", "The electrons' refractive index n at low frequency is 4.271 for light polarised across c and 4.515 along it. A field E changes the refractive index n by −n³rE/2.", "The product n³r reaches 1481 pm/V, for about the same light and field as r.", "The ratio of n³r to the clamped permittivity along the field reaches 24.6 pm/V, for light polarised at θ = 29° from z and φ = −30° from x, and a field at θ = 27° from z and φ = −30° from x. There n is 4.455, the clamped permittivity is 58.4, and r is 16.3 pm/V, of which the electrons give +3.73 pm/V and the ions +12.5. The ions' largest parts come from the vibrations at 71 cm⁻¹ (+11.6 pm/V, with its kinetic energy 67% on In and 31% on Se) and 155 cm⁻¹ (+1.76 pm/V, with 67% on Se and 27% on Bi).", "The remaining notes are on the crystal's structure and ground state.", "Another structure of this formula, one built by analogy with a form of TlBiSe₂, in space group R-3m, lies 26 meV per atom below the crystal."]}, "run_times": {"this_property": ["r²SCAN DFPT Raman tensors and χ⁽²⁾ with their ground state (4 atoms, 6×6×6 k-mesh, 10×10×10 k-mesh for the density and further k-points of its own for the field's response): 3.6 min on 16 vCPUs (Intel Xeon).", "r²SCAN+rVV10 finite-difference Γ-point phonons with their ground state (4 atoms, 392 k-points): 29 s on 16 vCPUs (AMD EPYC).", "r²SCAN DFPT permittivity and Born charges with their ground state (4 atoms, 392 k-points, further k-points of its own for the field's response): 32 s on 16 vCPUs (AMD EPYC).", "Together these used 74 vCPU-minutes."]}}